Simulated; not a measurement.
{"formula": "LiBiSn2Se4", "space_group": "P2/m", "property": "relaxed structure and formation energy", "method": {"name": "r²SCAN+rVV10", "program": "dft"}, "notes": ["A learned potential took the relaxation's first steps, and DFT finished it. No distortion of lower symmetry was looked for, except any that an order of spins or orbitals brings, so the crystal may be unstable against one.", "The values with spin–orbit coupling rest on a further run, with no atom moved. All the others leave it out. In our tests on four compounds of Pb, formation energies lay 0.12 eV per atom below measured enthalpies on average without the coupling, and 0.03 below with it.", "The hull is built from a list of measured and predicted phases of these elements, in the same method. Most of those were relaxed by a learned potential and then loosely by DFT, which in a few left the potential's cell as it was.", "Without spin–orbit coupling, which lowers free atoms of Tl, Pb, Bi and Po, the cohesive energy is too high.", "A label such as Sn1 counts that element's sites, in the structure's order.", "Our list of phases has no other structure of this formula, so none was compared."], "caution": "Some of these results are doubtful; see the notes after them.", "structure": {"cell": {"a": 7.157, "b": 4.184, "c": 7.166, "beta": 108.84}, "sites": [["Li", "1a", 0, 0, 0], ["Bi", "1e", 0.5, 0.5, 0], ["Sn", "1f", 0, 0.5, 0.5], ["Sn", "1g", 0.5, 0, 0.5], ["Se", "2m", 0.2403, 0, 0.759], ["Se", "2n", 0.2398, 0.5, 0.241]], "relaxed_in": "r²SCAN+rVV10", "before_relaxation": {"source": "a calculated one from the Alexandria database", "space_group": "P2/m", "cell": {"a": 7.226, "b": 4.233, "c": 7.242, "beta": 108.8}, "sites": [["Li", "1a", 0, 0, 0], ["Bi", "1e", 0.5, 0.5, 0], ["Sn", "1f", 0, 0.5, 0.5], ["Sn", "1g", 0.5, 0, 0.5], ["Se", "2m", 0.2408, 0, 0.7606], ["Se", "2n", 0.2404, 0.5, 0.2407]]}}, "values": {"formation_energy_eV_per_atom": -0.608, "energy_above_hull_meV_per_atom": 45, "cohesive_energy_eV_per_atom": 3.35, "band_gap_eV": 0.0, "states_at_fermi_level_per_eV_per_atom": 0.03, "unenhanced_sommerfeld_coefficient_mJ_per_K2_per_mol_of_atoms": 0.07, "density_g_per_cm3": 6.29, "volume_Å3_per_atom": 25.39, "magnetic_order": "none", "formation_energy_with_spin_orbit_eV_per_atom": -0.581, "band_gap_with_spin_orbit_eV": 0.0, "states_at_fermi_level_with_spin_orbit_per_eV_per_atom": 0.05, "dimensions_of_bonding": 3, "is_polar": false, "nearest_neighbours_Å": {"Li–Se": 2.8, "Sn–Se": 2.91, "Bi–Se": 2.92}, "neighbours": {"Li": "6 Se (2 at 2.80 and 4 at 2.90 Å) [LiSe₆ octahedron]", "Bi": "6 Se (2 at 2.92 and 4 at 2.96 Å) [BiSe₆ octahedron, angles 87 to 93°]", "Sn1": "6 Se (2 at 2.91 and 4 at 2.95 Å) [SnSe₆ octahedron, angles 87 to 93°]", "Sn2": "6 Se (4 at 3.01 and 2 at 3.02 Å) [SnSe₆ octahedron]", "Se1": "1 Li at 2.80 Å, 3 Sn (2 at 2.95 and 1 at 3.02 Å) and 2 Bi at 2.96 Å", "Se2": "2 Li at 2.90 Å, 3 Sn (1 at 2.91 and 2 at 3.01 Å) and 1 Bi at 2.92 Å"}, "lowest_mixture_of_other_formulas": [{"formula": "SnSe", "space_group": "Pnma", "share_of_atoms": 0.5, "formation_energy_eV_per_atom": -0.478, "structure_is_from": "the Materials Project"}, {"formula": "LiBiSe2", "space_group": "R-3m", "share_of_atoms": 0.5, "formation_energy_eV_per_atom": -0.828, "structure_is_by_analogy": true}], "energy_above_that_mixture_meV_per_atom": 45}, "notes_on_the_results": {"notes": ["The states at the Fermi level are averaged over about 0.1 eV. Its bands overlap so little that this average may be what gives it most of them, so they and the Sommerfeld coefficient are only rough.", "Through its 6 Se, Li shares edges with 2 Li, 4 Bi and 6 Sn, and corners with 6 Sn. Through its 6 Se, Bi shares edges with 4 Li, 2 Bi and 6 Sn, and corners with 6 Sn. Through its 6 Se, Sn1 shares edges with 4 Li, 2 Bi and 6 Sn, and corners with 6 Bi. Through its 6 Se, Sn2 shares edges with 2 Li, 4 Bi and 6 Sn, and corners with 6 Li.", "The formation energy is relative to bcc Li, rhombohedral Bi, grey Sn and trigonal Se.", "No moments survive from a start with parallel spins.", "It has no gap, as the valence and conduction bands overlap, by at least 0.14 eV.", "With spin–orbit coupling any gap is at most 0.02 eV.", "Its bands, in r²SCAN+rVV10, touch or overlap only slightly, and that functional can close a real gap."], "on_the_method": {"known_error": "On compounds with a large volume per atom in our tests, it missed measured formation enthalpies by 0.06 eV per atom and volumes by 1.7% on average. Its competing phases and elements may have used any of our builds. Put on one zero, their energies agreed within 0.13 meV per atom in nine of ten, but about one magnetic run in fifty ended in another state."}}, "run_times": {"relaxation_and_ground_state": ["The learned potential PET-MAD, first guess at the structure, which DFT may not use (8 atoms): 9 s on 4 vCPUs (AMD EPYC).", "r²SCAN+rVV10 single point, 4 runs (8 atoms): from 7 s (54 k-points, light settings) to 19 s (210 k-points) on 4 vCPUs (Intel Xeon), summing to 55 s.", "r²SCAN+rVV10 relaxation, 2 runs (8 atoms): 9 s (96 k-points, 5 steps) and 9 s (210 k-points, 4 steps) on 16 vCPUs (Intel Xeon).", "r²SCAN+rVV10 single point with band energies, 2 runs (8 atoms, 120 k-points): 14 s (bands at 194 k-points) and 25 s (bands at 1,050 k-points) on 16 vCPUs (Intel Xeon).", "r²SCAN+rVV10 single point with band energies, 2 runs (8 atoms, 120 k-points): 22 s (bands at 26 k-points) and 44 s (bands at 44 k-points) on 4 vCPUs (Intel Xeon).", "r²SCAN+rVV10 single point with density of states (8 atoms, 96 k-points, 768-point k-mesh for the density of states): 15 s on 16 vCPUs (Intel Xeon).", "r²SCAN+rVV10+SOC single point with density of states (8 atoms, 96 k-points, 768-point k-mesh for the density of states): 1.9 min on 16 vCPUs (Intel Xeon).", "r²SCAN+rVV10+SOC single point with band energies (8 atoms, 96 k-points, bands at 15 k-points): 16 s on 16 vCPUs (Intel Xeon).", "Together these used 62 vCPU-minutes."]}}